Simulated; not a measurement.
{"formula": "FrCuSb2S4", "space_group": "C2/c", "property": "electric field gradients and quadrupole couplings", "method": {"name": "r²SCAN+rVV10", "program": "dft", "known_error": "In our tests on 74 crystals, 83 quadrupole couplings of various elements lay typically 10% from the measured ones, and within 25% four times in five, though small ones can be far off."}, "notes": ["The gradients are for atoms at rest. Vzz is the tensor's principal value of largest size. A coupling is the size of eQVzz/h, for the isotope's tabulated quadrupole moment Q (Stone, IAEA, INDC(NDS)-0833, 2021). A site's number counts its element's sites in the structure's order.", "Spin–orbit coupling is left out, which can move the gradients at and beside Sb. In our tests it moved some heavy elements' by next to nothing, and Bi's in Bi₂Se₃ by over half.", "We haven't compared a gradient at Fr with measurement, so the known error doesn't cover it.", "The remaining notes are on the crystal's structure and ground state.", "Nearly all the compounds of Fr from which the hull is built are copies of like elements' compounds, so a missing competing phase is likelier than usual.", "r²SCAN+rVV10 puts Cu's and Ag's filled d levels too high, so such a compound's gap is typically 0.6 to 1.1 eV too narrow, and can close."], "values": {"sites": {"Fr": {"Vzz_1e21_V_per_m2": -6.6, "asymmetry": 0.74}, "Cu": {"Vzz_1e21_V_per_m2": -4.11, "asymmetry": 0.46, "Vzz_axis": "at 20° to its shortest bond (to S)", "isotope": "63Cu", "quadrupole_coupling_size_MHz": 21.9, "highest_NQR_line_MHz": 11.3}, "Sb": {"Vzz_1e21_V_per_m2": -25.2, "asymmetry": 0.57, "isotope": "121Sb", "quadrupole_coupling_size_MHz": 330, "highest_NQR_line_MHz": 93.9}, "S1": {"Vzz_1e21_V_per_m2": 10.3, "asymmetry": 0.25, "isotope": "33S", "quadrupole_coupling_size_MHz": 17.3, "highest_NQR_line_MHz": 8.76}, "S2": {"Vzz_1e21_V_per_m2": -13.1, "asymmetry": 0.52, "isotope": "33S", "quadrupole_coupling_size_MHz": 22.1, "highest_NQR_line_MHz": 11.5}}}, "structure": {"cell": {"a": 7.697, "b": 11.099, "c": 10.761, "beta": 104.68}, "sites": [["Fr", "4e", 0, 0.0057, 0.25], ["Cu", "4e", 0, 0.384, 0.25], ["Sb", "8f", 0.0435, 0.3465, 0.9257], ["S", "8f", 0.1817, 0.4541, 0.4336], ["S", "8f", 0.1817, 0.2656, 0.1392]], "relaxed_in": "r²SCAN+rVV10", "starting_structure": "a guess, made by putting other elements into another crystal's structure, with its cell estimated from like compounds, by learned potentials and a fit to DFT's volumes"}, "ground_state": {"method": "r²SCAN+rVV10", "program": "dft", "energy_above_hull_meV_per_atom": 9, "magnetic_order": "none"}, "notes_on_the_results": {"notes": ["By Löwdin's projections, Cu's d orbitals hold 9.78 electrons, and dxy + dx²−y² − (dxz + dyz)/2 − dz² is +0.08, with z along the axis of Vzz. These counts move charge from anions to cations, so they compare only between sites with like neighbours, and to about 0.03 electron. A positive imbalance makes Vzz more positive, but uneven p orbitals, which aren't counted, often outweigh it."]}, "run_times": {"this_property": ["r²SCAN+rVV10 single point with electric field gradients (16 atoms, 96 k-points): 15 s on 16 vCPUs (AMD EPYC).", "r²SCAN+rVV10 single point (16 atoms, 96 k-points): 27 s on 16 vCPUs (Intel Xeon).", "Together these used 11 vCPU-minutes."]}}